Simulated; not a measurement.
{"formula": "Mg2Pb", "space_group": "Fm-3m", "property": "relaxed structure and ground state", "method": {"name": "optB88-vdW", "program": "VASP 6.6.1", "in_general": "The crystal is relaxed with density functional theory in VASP, a plane-wave PAW code, using optB88-vdW, a nonlocal van der Waals functional, with spin. DFT starts from a learned potential's guess (PET-MAD or PET-OMat) where that lies near the starting structure, and from the starting structure too where the guess goes far. A few collinear magnetic orders are tried wherever a moment survives, and the relaxation keeps the starting symmetry unless such an order lowers it. All this is at 0 K, for perfectly ordered crystals, without zero-point energy, spin–orbit coupling or a Hubbard U. VASP gives the energies, forces and stresses, and our own optimiser moves the atoms and the cell, with the stress corrected for the finite cutoff."}, "structure": {"cell": {"a": 6.882}, "sites": [["Mg", "8c", 0.25, 0.25, 0.25], ["Pb", "4a", 0, 0, 0]], "relaxed_in": "optB88-vdW", "starting_structure": "a measured one from the Crystallography Open Database", "before_relaxation": {"space_group": "Fm-3m", "cell": {"a": 6.815}, "sites": [["Mg", "8c", 0.25, 0.25, 0.25], ["Pb", "4a", 0, 0, 0]]}}, "values": {"volume_Å3_per_atom": 27.17, "density_g_per_cm3": 5.21, "formation_energy_eV_per_atom": -0.123, "band_gap_eV": 0.0, "magnetic_order": "none"}, "measured": ["Measured at an unlisted temperature: a = 6.815 Å (Fässler and Kronseder, Zeitschrift für Kristallographie - New Crystal Structures 214, 438, 1999; COD 8101623). The relaxed volume is 3.0% larger."], "notes_on_the_results": {"notes": ["Relaxed Mg₂Pb: space group Fm-3m, 3 atoms in the primitive cell, 27.17 Å³ per atom, 5.21 g/cm³", "Neighbours: Mg has 4 Pb at 2.98 Å and 6 Mg at 3.44 Å. Pb has 8 Mg at 2.98 Å [cube].", "Formation energy: −0.123 eV per atom, from hcp Mg (space group P6_3/mmc) and fcc Pb (space group Fm-3m).", "Magnetism: no moments survive from a start with parallel spins.", "Band gap (optB88-vdW): none, as the valence and conduction bands overlap, by at least 0.14 eV. The density of states at the Fermi level, averaged over about 0.1 eV, is 0.07 per eV per atom."]}, "run_times": {"this_calculation": ["VASP, optB88-vdW single point (3 atoms, 4×4×4 k-mesh, spin-polarised, light settings): 20 s on 16 vCPUs (Intel Xeon).", "The learned potential PET-OMat, finite-difference Hessian to precondition DFT's relaxation, 2 runs (3 atoms): 9 s each on 4 vCPUs (AMD EPYC).", "VASP, optB88-vdW relaxation, 2 runs (3 atoms, 3 steps): 40 s (6×6×6 k-mesh) and 70 s (11×11×11 k-mesh) on 16 vCPUs (AMD EPYC).", "VASP, optB88-vdW single point with band energies (3 atoms, 8×8×8 k-mesh, bands at 259 k-points): 45 s on 16 vCPUs (AMD EPYC).", "Together these used 48 vCPU-minutes."]}}